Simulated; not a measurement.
{"formula": "ErPt2Si2", "space_group": "P4/nmm", "property": "relaxed structure and formation energy", "method": {"name": "r²SCAN", "program": "our DFT code", "known_error": "On compounds of trivalent lanthanides with 4f in the core in our tests, it missed measured volumes by 1.5% and five formation enthalpies by 0.1 eV per atom on average. Its competing phases and elements may have used one too. Put on one zero, their energies agreed within 0.13 meV per atom in nine of ten, but about one magnetic run in fifty ended in another state."}, "notes": ["A learned potential took the relaxation's first steps, and DFT finished it. No distortion of lower symmetry was looked for, except any that an order of spins or orbitals brings, so the crystal may be unstable against one.", "The values with spin–orbit coupling rest on a further run, with no atom moved. All the others leave it out. In our tests on six compounds, our DFT code and VASP differed by 0.01 eV per atom on average in the coupling's effect on the formation energy. The coupling's change in the states at the Fermi level is from a coarse mesh of k-points, which in our tests left it up to 0.06 per eV per atom off.", "The hull is built from a list of measured and predicted phases of these elements, in the same method. Most of those were relaxed by a learned potential and then loosely by DFT, which in a few left the potential's cell as it was.", "The states at the Fermi level are averaged over about 0.1 eV.", "A label such as Pt1 counts that element's sites, in the structure's order.", "The formation energy is relative to hcp Er (taken without spin, though weak 5d moments would lower it by about 20 meV per atom), fcc Pt and diamond Si.", "Er is calculated as trivalent, with its 4f electrons held in the core, so their moment and levels are left out. Its PAW file is pslibrary's, regenerated with an added f projector that was set by agreement with VASP.", "Holding 4f in the core leaves false steps in formation energy from one lanthanide to the next. The energy above the hull mostly cancels these steps. A frozen 4f shell overstates the lanthanides' contraction. In our r²SCAN tests against measured cells, insulators' volumes were typically 2% too large with Pr or Nd and 1 to 2% too small with Dy to Tm, against 0.5% too large with Y, La or Lu.", "Its values with spin–orbit coupling are our DFT code's without it, plus the changes that VASP finds in r²SCAN, since our DFT code can't add it with our PAW files that hold 4f electrons in the core."], "values": {"formation_energy_eV_per_atom": -1.15, "energy_above_hull_meV_per_atom": 0, "band_gap_eV": 0.0, "states_at_fermi_level_per_eV_per_atom": 0.43, "unenhanced_sommerfeld_coefficient_mJ_per_K2_per_mol_of_atoms": 1.02, "density_g_per_cm3": 12.05, "volume_Å3_per_atom": 16.91, "magnetic_order_without_4f_moments": "none", "formation_energy_with_spin_orbit_eV_per_atom": -1.121, "band_gap_with_spin_orbit_eV": 0.0, "states_at_fermi_level_with_spin_orbit_per_eV_per_atom": 0.45, "dimensions_of_bonding": 3, "is_polar": false, "nearest_neighbours_Å": {"Pt–Si": 2.36, "Er–Si": 3.14}, "neighbours": {"Er": "8 Si (4 at 3.14 and 4 at 3.21 Å) and 8 Pt (4 at 3.17 and 4 at 3.24 Å) [1 more Si at 3.82 Å]", "Pt1": "4 Si at 2.46 Å, 4 Pt at 2.92 Å and 4 Er at 3.24 Å", "Pt2": "5 Si (1 at 2.36 and 4 at 2.41 Å) and 4 Er at 3.17 Å", "Si1": "4 Pt at 2.41 Å, 4 Si at 2.92 Å and 4 Er at 3.21 Å", "Si2": "5 Pt (1 at 2.36 and 4 at 2.46 Å) and 4 Er at 3.14 Å"}, "lowest_mixture_of_other_formulas": [{"formula": "Er3Pt4Si6", "space_group": "P2_1/m", "share_of_atoms": 0.52, "formation_energy_eV_per_atom": -1.087, "structure_is_by_analogy": true}, {"formula": "ErPt3Si2", "space_group": "C2/m", "share_of_atoms": 0.48, "formation_energy_eV_per_atom": -1.108, "structure_is_from": "Alexandria"}], "energy_above_that_mixture_meV_per_atom": -53}, "structure": {"origin_choice": 2, "cell": {"a": 4.136, "c": 9.886}, "sites": [["Er", "2c", 0.25, 0.25, 0.2516], ["Pt", "2a", 0.75, 0.25, 0], ["Pt", "2c", 0.25, 0.25, 0.6258], ["Si", "2b", 0.75, 0.25, 0.5], ["Si", "2c", 0.25, 0.25, 0.865]], "relaxed_in": "r²SCAN", "before_relaxation": {"source": "a calculated one from the Materials Project", "space_group": "P4/nmm", "origin_choice": 2, "cell": {"a": 4.126, "c": 9.93}, "sites": [["Er", "2c", 0.25, 0.25, 0.2532], ["Pt", "2a", 0.75, 0.25, 0], ["Pt", "2c", 0.25, 0.25, 0.6261], ["Si", "2b", 0.75, 0.25, 0.5], ["Si", "2c", 0.25, 0.25, 0.8642]]}}, "notes_on_the_results": {"notes": ["Learned potentials relaxed some other structures of this formula and put them higher, and DFT didn't calculate them. The nearest is in space group I4/mmm, and is estimated to lie about 65 meV per atom higher.", "The relaxed crystal is itself among the listed phases, one from the Materials Project, and the Materials Project or the COD lists a sample in its space group.", "No lower state came from starting with parallel or opposed spins."]}, "run_times": {"relaxation_and_ground_state": ["The learned potential PET-OMat, first guess at the structure, which DFT may not use (10 atoms): 7 s on 4 vCPUs (AMD EPYC).", "Our DFT code, r²SCAN single point, 10 runs: from 8 s (10 atoms, 196 k-points, light settings) to 24 s (20 atoms, 98 k-points, spin-polarised, light settings) on 4 vCPUs (AMD EPYC), summing to 2.1 min.", "Our DFT code, r²SCAN single point, 2 runs (20 atoms, spin-polarised, light settings): 12 s (100 k-points) and 17 s (108 k-points) on 16 vCPUs (AMD EPYC).", "Our DFT code, r²SCAN relaxation (10 atoms, 256 k-points, 5 steps): 11 s on 16 vCPUs (AMD EPYC).", "Our DFT code, r²SCAN single point with band energies (10 atoms, 256 k-points, bands at 144 k-points): 11 s on 16 vCPUs (AMD EPYC)."]}}